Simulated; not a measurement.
{"formula": "Y2Ag2Zn15", "space_group": "R-3m", "property": "electric field gradients and quadrupole couplings", "method": {"name": "r²SCAN", "program": "dft", "known_error": "In our tests on 74 crystals, 83 quadrupole couplings of various elements lay typically 10% from the measured ones, and within 25% four times in five, though small ones can be far off."}, "notes": ["The gradients are for atoms at rest. Vzz is the tensor's principal value of largest size. A coupling is the size of eQVzz/h, for the isotope's tabulated quadrupole moment Q (Stone, IAEA, INDC(NDS)-0833, 2021). A site's number counts its element's sites in the structure's order."], "caution": "Some of these results are doubtful; see the notes after them.", "structure": {"cell": {"a": 8.941, "c": 13.021}, "sites": [["Y", "6c", 0, 0, 0.3419], ["Ag", "6c", 0, 0, 0.1067], ["Zn", "9d", 0.5, 0, 0.5], ["Zn", "18f", 0.2968, 0, 0], ["Zn", "18h", 0.1619, 0.8381, 0.4872]], "relaxed_in": "r²SCAN", "starting_structure": "a calculated one from the Alexandria database"}, "values": {"sites": {"Y": {"Vzz_1e21_V_per_m2": -0.75, "asymmetry": 0.0}, "Ag": {"Vzz_1e21_V_per_m2": 2.21, "asymmetry": 0.0}, "Zn1": {"Vzz_1e21_V_per_m2": 1.31, "asymmetry": 0.22, "Vzz_axis": "at right angles to c", "isotope": "67Zn", "quadrupole_coupling_size_MHz": 3.86, "highest_NQR_line_MHz": 1.15}, "Zn2": {"Vzz_1e21_V_per_m2": -2.67, "asymmetry": 0.98, "isotope": "67Zn", "quadrupole_coupling_size_MHz": 7.87, "highest_NQR_line_MHz": 2.09}, "Zn3": {"Vzz_1e21_V_per_m2": 1.28, "asymmetry": 0.12, "Vzz_axis": "at 89° to its shortest bond (to Zn)", "isotope": "67Zn", "quadrupole_coupling_size_MHz": 3.78, "highest_NQR_line_MHz": 1.13}}}, "ground_state": {"method": "r²SCAN", "program": "dft", "energy_above_hull_meV_per_atom": 0, "magnetic_order": "none"}, "notes_on_the_results": {"notes": ["At Zn1, a coarser mesh of k-points changes the gradient by 6%.", "At Zn3, a coarser mesh of k-points changes the gradient by 6%.", "At Y and Ag, a coarser mesh of k-points may change the gradient by up to a quarter, or by 0.04 × 10²¹ V/m² where it is small.", "Where the asymmetry is near 1, Vzz's sign and axis say little."]}, "run_times": {"this_property": ["r²SCAN single point with electric field gradients, 2 runs (19 atoms): 15 s (686 k-points) and 24 s (400 k-points) on 16 vCPUs."]}}